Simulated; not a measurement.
{"reaction": "Te(CF3)2 → Te(CF3) + CF3", "what": "Loss of CF3 from bis(trifluoromethyl)tellurium as a radical, in the gas", "ligands": {"CF3": "trifluoromethyl"}, "about": "Each species is calculated as one uncharged molecule in vacuum, in its lowest form found, whatever its form in a real solid, liquid or vapour. Molecules are chosen to fill series, and some have never been made.", "series": ["Loss of CF3 from M(CF3)2 as a radical, in the gas", "Loss of X from TeX2 as a radical, in the gas", "Loss of CF3 from Te(CF3)Z as a radical, in the gas"], "method": {"program": "The DFT code, in Gaussian basis sets, with all electrons and scalar relativity (X2C).", "structures": "Shapes, conformers and spins were searched with the learned potential OrbMol-v2. The lowest few of each spin were then relaxed in PBE0-D3(BJ), which also gave the harmonic vibrations. That used x2c-TZVPPall on C and H, and the energies' basis on other atoms.", "energies": "Single points on those structures, each with a search for lower electronic states, in x2c-TZVPPall (quadruple zeta from K on) with added diffuse functions, and with no counterpoise correction. Open shells are unrestricted, and so is a singlet where that lowers it. Each species has the spin that is lowest in ωB97M-V, which is the main method. ωB97M(2) is a double hybrid.", "CCSD(T)": "On restricted Hartree–Fock orbitals, in x2c-TZVPPall, plus MP2's change on going to x2c-QZVPPall with added diffuse functions. Hf to Hg instead have cc-pwCVTZ-PP and cc-pwCVQZ-PP, with core potentials. The valence is correlated, with any shells just under it, and the rest is frozen. It isn't extrapolated to a complete basis.", "thermal_terms": "An ideal gas at 1 bar, of rigid rotors with PBE0-D3(BJ)'s unscaled harmonic vibrations. The entropy of modes under about 100 cm⁻¹ is damped by Grimme's formula. Only one conformer counts, so entropies and free energies of floppy molecules are rough. All the methods share these terms, and the spin–orbit shift.", "charges_and_bond_orders": "Intrinsic charges and spin populations come from the DFT code's own form of intrinsic atomic orbitals, and bond orders are Wiberg–Mayer indices in similar orbitals.", "spin_orbit_coupling": "Its shift is that of self-consistent two-component PBE0, in a triple-zeta basis with spin–orbit core potentials on heavy atoms. A light degenerate radical has its first-order lowering instead, and a free F, Cl or Br atom has its hydride's shift plus that lowering (an atom's from the DFT code's built-in PBE atom)."}, "check_against_measurements": "On 36 measured main-group bond enthalpies (nearly all to H, halogens or alkyls, and none of them to Ga or In), ωB97M-V is off by a mean of 10 kJ/mol (3.1%), and passes the marks that were set beforehand. Its changes between like molecules are 18% off, and 40 of the 40 clear ones have the right sign. The other methods' mean errors are PBE0-D3(BJ) 4.7% on 39, r²SCAN-D4 5.4% on 39, ωB97M(2) 3.3%, CCSD(T) 3.3% on 38. Cases that the two ωB97M functionals were probably fitted to don't count for those.", "check_of_the_search": "Of 139 random reactions that were searched again, with 2.5 times the effort and other random starts, 0 of 263 species and 2 of 32 saddles came out over 4 kJ/mol lower. The largest fall in a barrier was 41 kJ/mol (13%). The reaction enthalpies moved by a mean of 0.1 kJ/mol (0.04%). That leaves out 1 whose repeat hadn't ended.", "doubts": ["Some of these results are doubtful; see the notes after them."], "products_less_reactants": {"enthalpy_at_298_K_kJ_per_mol": {"ωB97M-V": 211.1, "PBE0-D3(BJ)": 200.4, "r²SCAN-D4": 196.7, "ωB97M(2)": 214.5, "CCSD(T)": 210.6}, "agreement": "The 5 values agree on its sign. They span 18 kJ/mol, or 8% of ωB97M-V's.", "its_parts_kJ_per_mol": {"ωB97M-V electronic energy": 240.8, "spin–orbit shift": -24.0, "PBE0-D3(BJ) zero-point energy": -5.7, "heating to 298 K": 0.0}, "PBE0-D3(BJ)_entropy_at_298_K_J_per_mol_K": 178, "ωB97M-V_Gibbs_energy_at_1_bar_kJ_per_mol": {"298 K": 158, "500 K": 120, "700 K": 83}, "D3(BJ)_dispersion's_part_of_PBE0's_value_kJ_per_mol": 7.8}, "the_broken_bond_in_PBE0-D3(BJ)": {"ligand": "CF3", "distances_Å": {"Te–C": 2.179}, "bond_order": 0.9, "relaxed_force_constant_N_per_m": 200, "ligand's_intrinsic_charge_e": -0.15, "ligand's_Bader_charge_e": -0.29, "electronic_energy_to_part_the_unrelaxed_fragments_kJ_per_mol": 240, "their_relaxation_afterwards_kJ_per_mol": {"the rest": 0, "the ligand": -10}}, "ceilings_on_the_rate": {"method": "A rough ceiling, as no path was searched: the equilibrium constant, times the rate at which the two products would rejoin if every collision of hard spheres 5 Å across did so, and at most kT/h. A barrier to rejoining, a change of spin or the need to line up makes the real rate lower, perhaps by powers of ten. It's the forward rate alone, in the high-pressure limit, so a small molecule at a reactor's pressure can be far slower, and a surface far faster. The rates aren't checked against measurements, and an error of 10 kJ/mol changes one 8-fold at 300 °C. The methods share their entropies, whose error can be tenfold too, and isn't in the spread.", "200 °C": {"log10_of_the_rate_per_s": {"ωB97M-V": -4.1, "PBE0-D3(BJ)": -2.9, "r²SCAN-D4": -2.5, "ωB97M(2)": -4.5, "CCSD(T)": -4.0}, "spread_across_methods_in_powers_of_ten": 2.0, "in_ωB97M-V": {"set_by": "the products' parting", "ΔH_kJ_per_mol": 209, "log10_of_the_prefactor_of_exp(−ΔH/RT)_per_s": 19.0}}, "300 °C": {"log10_of_the_rate_per_s": {"ωB97M-V": 0.0, "PBE0-D3(BJ)": 1.0, "r²SCAN-D4": 1.3, "ωB97M(2)": -0.3, "CCSD(T)": 0.0}, "spread_across_methods_in_powers_of_ten": 1.6, "in_ωB97M-V": {"set_by": "the products' parting", "ΔH_kJ_per_mol": 207, "log10_of_the_prefactor_of_exp(−ΔH/RT)_per_s": 18.9}}, "400 °C": {"log10_of_the_rate_per_s": {"ωB97M-V": 2.9, "PBE0-D3(BJ)": 3.7, "r²SCAN-D4": 4.0, "ωB97M(2)": 2.6, "CCSD(T)": 2.9}, "spread_across_methods_in_powers_of_ten": 1.4, "in_ωB97M-V": {"set_by": "the products' parting", "ΔH_kJ_per_mol": 205, "log10_of_the_prefactor_of_exp(−ΔH/RT)_per_s": 18.8}}}, "species": [{"species": "Te(CF3)2", "name": "bis(trifluoromethyl)tellurium", "formula": "C2F6Te", "spin": "singlet", "starts_relaxed": {"by the learned potential": 16, "by DFT, until clearly higher": 3}, "in_PBE0-D3(BJ)": {"bonds_to_the_centre": [{"ligand": "CF3", "count": 2, "distances_Å": {"Te–C": 2.179}, "bond_order": 0.9, "relaxed_force_constant_N_per_m": 200, "ligand's_intrinsic_charge_e": -0.15}], "angles_degrees": {"C–Te–C": [93]}, "centre's_charge_e": {"intrinsic": 0.3, "Bader": 0.58}, "dipole_moment_D": 1.57, "highest_filled_level_eV": -7.39, "orbital_gap_eV": 5.26, "zero_point_energy_kJ_per_mol": 73.1, "entropy_at_298_K_J_per_mol_K": 406, "strongest_harmonic_infrared_bands_[cm⁻¹,km/mol]": [[744, 52], [1078, 600], [1131, 150], [1160, 208], [1198, 818]], "atoms_Å": "Te 0.000 0.000 0.000; F 1.880 -1.007 1.927; C 1.883 -0.922 0.594; F 2.032 -2.147 0.102; F 2.940 -0.207 0.224; F -0.514 0.488 -2.785; C 0.533 0.003 -2.113; F 0.795 -1.216 -2.574; F 1.586 0.769 -2.376"}}, {"species": "Te(CF3)", "name": "(trifluoromethyl)tellurium", "formula": "CF3Te", "spin": "doublet", "⟨S²⟩_in_ωB97M-V": 0.753, "starts_relaxed": {"by the learned potential": 16, "by DFT, until clearly higher": 3}, "in_PBE0-D3(BJ)": {"bonds_to_the_centre": [{"ligand": "CF3", "count": 1, "distances_Å": {"Te–C": 2.175}, "bond_order": 0.93, "relaxed_force_constant_N_per_m": 202, "ligand's_intrinsic_charge_e": -0.17}], "centre's_charge_e": {"intrinsic": 0.17, "Bader": 0.32}, "centre's_intrinsic_spin_population": 1.01, "dipole_moment_D": 1.49, "highest_filled_level_eV": -6.88, "orbital_gap_eV": 2.24, "zero_point_energy_kJ_per_mol": 35.1, "entropy_at_298_K_J_per_mol_K": 319, "strongest_harmonic_infrared_bands_[cm⁻¹,km/mol]": [[274, 3], [742, 21], [1106, 476], [1159, 244], [1169, 216]], "atoms_Å": "Te 0.000 0.000 0.000; F 0.660 -0.634 2.805; C -0.438 -0.370 2.098; F -1.013 0.717 2.619; F -1.273 -1.396 2.268"}}, {"species": "CF3", "name": "trifluoromethyl radical", "formula": "CF3", "smiles": "F[C](F)F", "spin": "doublet", "⟨S²⟩_in_ωB97M-V": 0.752}], "notes_on_the_results": {"doubts": ["Te(CF3) has a degenerate ground state, whose spin–orbit lowering (about 23 kJ/mol to first order) is treated only roughly, and may be missed in part or wholly. Every method shares that error."]}, "run_times": ["search over shapes, conformers and spins, with the learned potential OrbMol-v2, 3 runs (4 to 9 atoms): 13 to 37 s each on 4 vCPUs (AMD EPYC).", "PBE0-D3(BJ) relaxations and vibrations, in the DFT code, 3 runs (4 to 9 atoms): 25 to 622 s each on 4 vCPUs (AMD EPYC).", "single points in four functionals, with PBE0's charges and bond orders, in the DFT code, 3 runs (4 to 9 atoms): 10 to 157 s each on 4 vCPUs (AMD EPYC).", "PBE0 single points without and with spin–orbit coupling, in the DFT code, 3 runs (4 to 9 atoms): 5 to 73 s each on 4 vCPUs (AMD EPYC).", "CCSD(T) in a triple-zeta basis, and MP2 in a quadruple-zeta one, in the DFT code (9 atoms): 155 s on 16 vCPUs (AMD EPYC).", "CCSD(T) in a triple-zeta basis, and MP2 in a quadruple-zeta one, in the DFT code (5 atoms): 245 s on 8 vCPUs (AMD EPYC).", "CCSD(T) in a triple-zeta basis, and MP2 in a quadruple-zeta one, in the DFT code (4 atoms): 17 s on 4 vCPUs (AMD EPYC).", "PBE0-D3(BJ) single points of the two unrelaxed fragments, in the DFT code (5 atoms): 16 s on 4 vCPUs (AMD EPYC)."]}